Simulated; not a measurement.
{"formula": "CsK2CrF6", "space_group": "P2_1/c", "property": "effective masses", "method": {"name": "r²SCAN+U without spin–orbit coupling or phonons, as the bare bands' conductivity masses, averaged over each edge's carriers at 300 K", "program": "The DFT code and BoltzTraP2 26.3.1"}, "notes": ["A carrier's mass is the harmonic mean over directions.", "The distance to the next band is the least at one k-point, among the states within 0.1 eV of the edge.", "A density-of-states mass is that of one band with both spins which would hold as many carriers.", "The moments are held in their order, which a real crystal may have lost at 300 K. Another order, even of nearly the same energy, can halve or double a heavy mass.", "Values are capped at 50 mₑ. A heavier mass is only rough, and the interpolation's noise can make it far too light.", "These masses can depend strongly on the U, and with the same U two codes differed by a quarter in one of our tests. Real carriers in such a crystal may hop as small polarons, which are left out.", "Coordinates of k are in the reciprocal axes of the conventional cell.", "The remaining notes are on the crystal's structure and ground state.", "In our tests on five chlorides and bromides, the gap in r²SCAN with a U was up to 1.5 eV too narrow. We have tested no fluoride, whose gap may be several eV too narrow.", "r²SCAN+U can choose the wrong magnetic order, or give one to a crystal that really has none."], "caution": "Some of these results are doubtful; see the notes after them.", "values": {"electron_mass_mₑ": 21, "electron_masses_by_direction_mₑ": {"along b": 12, "along a": 22, "normal to the ab plane": "over 50"}, "electron_density_of_states_mass_mₑ": 13, "effective_density_of_conduction_states_at_300_K_per_cm3": 1.1e+21, "conduction_bottom_at": "Γ", "distance_to_the_next_conduction_band_of_its_spin_eV": 0.0, "distance_to_the_conduction_bottom_of_the_other_spin_eV": 0.7, "hole_mass_mₑ": "over 50", "hole_masses_by_direction_mₑ": {"at 22° from the normal to the bc plane": "over 50", "at 2° from [10−1]": "over 50", "along b": "over 50"}, "hole_density_of_states_mass_mₑ": 28, "effective_density_of_valence_states_at_300_K_per_cm3": 3.7e+21, "valence_top_at": "zone-boundary point k = (0.5, 0, 0)", "distance_to_the_next_valence_band_of_its_spin_eV": 0.0, "distance_to_the_valence_top_of_the_other_spin_eV": 2.23}, "structure": {"cell": {"a": 6.171, "b": 6.755, "c": 10.556, "beta": 124.49}, "sites": [["Cs", "2a", 0, 0, 0], ["K", "4e", 0.2199, 0.025, 0.7277], ["Cr", "2d", 0.5, 0, 0.5], ["F", "4e", 0.2213, 0.1483, 0.4841], ["F", "4e", 0.2462, 0.7041, 0.8761], ["F", "4e", 0.4376, 0.1271, 0.3188]], "relaxed_in": "r²SCAN+U (U = 1 eV on Cr)", "starting_structure": "a calculated one from the Alexandria database"}, "ground_state": {"method": "r²SCAN+U", "program": "dft", "energy_above_hull_meV_per_atom": 48, "magnetic_order": "ferromagnetic", "kind_of_order_is_decided_in_this_method": false}, "notes_on_the_results": {"notes": ["Electrons, whose edge lies at Γ: 11.8 mₑ along b, 21.9 along a and 73 normal to the ab plane, with a harmonic mean of 20.8. Their density-of-states mass, that of one band with both spins which would hold as many carriers as all their valleys do, is 12.6 mₑ. At the edge's own wavevector, the next band of its spin lies 0.06 eV higher. Among the states within 0.1 eV of the edge, that vertical distance falls to zero. The other spin's edge lies about 0.70 eV higher.", "Holes, whose edge lies at the zone-boundary point k = (0.5, 0, 0): 75 mₑ at 22° from the normal to the bc plane, 100 at 2° from [10−1] and 130 along b, with a harmonic mean of 97. Their density-of-states mass, that of one band with both spins which would hold as many carriers as all their valleys do, is 27.9 mₑ. At the edge's own wavevector, the next band of its spin lies 0.01 eV lower. Among the states within 0.1 eV of the edge, that vertical distance falls to zero. The other spin's edge lies about 2.23 eV lower.", "The remaining notes are on the crystal's structure and ground state.", "The magnetic order is undecided, since the lowest states are too close to rank with confidence."], "on_the_method": {"known_error": "We have no test on magnets or on bands as narrow as its electrons' and holes', whose masses depend strongly on the functional and the U, and whose real carriers often hop as small polarons."}}, "run_times": {"this_property": ["r²SCAN+U single point with band energies, 4 runs (20 atoms, 120 k-points, spin-polarised): from 16 s (bands at 52 k-points) to 59 s (bands at 272 k-points) on 16 vCPUs, summing to 2.5 min.", "BoltzTraP2, band interpolation and Boltzmann transport (20 atoms, 10 bands, 284 irreducible k-points): 4 s on 4 vCPUs (AMD EPYC).", "Together these used 41 vCPU-minutes."]}}